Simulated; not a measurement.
{"formula": "Rb2(OH)Br", "space_group": "P2_1/m", "property": "point defect", "of": {"defect": "Br on O's site"}, "method": {"name": "r²SCAN+rVV10 supercell at one k-point, searched from several starting structures in PBEsol, corrected for its size, and set against HSE06's band edges", "program": "VASP 6.6.1, with our DFT code for the band edges and the permittivity, and pydefect 0.10.1 for the correction"}, "notes": ["Charges from +1 to −1 were calculated, in a supercell of 50 atoms whose images lie 10.3 Å apart. There, at one mean-value k-point, away from Γ, VASP relaxed eleven defect structures with PBEsol, and then, with r²SCAN+rVV10, the best at each charge that the defect held. A relaxation stops, often at its first step in the second functional, once it is predicted to gain under 4 meV more in the first or 8 meV in the second, and that gain is counted. One that runs out of steps may have up to 50 meV left. The size correction (after Kumagai and Oba) uses a static permittivity of 4.9 to 6.2 by axis.", "The remaining notes are on the crystal's structure and ground state.", "The gap in r²SCAN+rVV10 is typically 20 to 30% too narrow, by our tests."], "caution": "Some of these results are doubtful; see the notes after them.", "values": {"host_band_gap_eV": 5.05, "stable_charges": [1, 0, -1], "transition_levels": [{"charges": "+1/0", "above_valence_band_eV": 3.25, "below_conduction_band_eV": 1.8}, {"charges": "0/-1", "above_valence_band_eV": 3.67, "below_conduction_band_eV": 1.37}], "formation_energy_with_fermi_level_at_valence_band_top_eV": {"+1": 0.47, "0": 3.72, "-1": 7.39}, "formation_energy_with_fermi_level_in_mid_gap_eV": 2.99, "growth_for_these_energies": {"favours_the_defect": "most", "chemical_potentials_from_elements_at_0_K_eV": {"Br": -3.97, "O": -3.66}, "in_equilibrium_with": ["the phases into which the crystal would decompose, in its place", "H₂ gas at 1000 K and 1 bar", "solid RbBr from the Materials Project", "solid RbOH from the Materials Project"]}, "opposite_growth": {"chemical_potentials_from_elements_at_0_K_eV": {"Br": -2.7, "O": -1.1}, "in_equilibrium_with": ["the phases into which the crystal would decompose, in its place", "solid RbBr from the Materials Project", "solid Rb₂O₂ from the Materials Project"], "adds_to_formation_energy_eV": 1.29}, "unpaired_electrons": {"+1": 0, "0": 1, "-1": 0}, "capture_of_a_carrier": {"charge_before": 0, "captures": "hole", "zero_phonon_line_eV": 3.25, "relaxation_energy_eV": 3.06, "mean_phonon_energy_meV": null, "huang_rhys_factor": null, "classical_barrier_to_nonradiative_capture_eV": null, "emission_peak_if_radiative_eV": null, "emission_width_at_300_K_eV": null}}, "structure": {"cell": {"a": 6.848, "b": 4.43, "c": 8.845, "beta": 108.38}, "sites": [["Rb", "2e", 0.207, 0.25, 0.3831], ["Rb", "2e", 0.2175, 0.25, 0.9643], ["O", "2e", 0.808, 0.25, 0.8291], ["H", "2e", 0.6595, 0.25, 0.7886], ["Br", "2e", 0.6764, 0.25, 0.3016]], "relaxed_in": "r²SCAN+rVV10", "starting_structure": "a calculated one from the Materials Project"}, "ground_state": {"method": "r²SCAN+rVV10", "program": "our DFT code", "energy_above_hull_meV_per_atom": 9, "magnetic_order": "none"}, "notes_on_the_results": {"notes": ["Aligned by the mean electrostatic potential, HSE06's valence-band top lies 0.76 eV below r²SCAN+rVV10's, and its conduction-band bottom 0.30 eV above r²SCAN+rVV10's, whose gap is 3.99 eV with the supercell's settings. Unless it is said below, a deep level stays put while those edges move, so its depth changes by that edge's shift.", "At a charge of +1, it has 1 H at 1.71 Å, where O had 1 H at 0.97 Å, and lies 0.5 Å off the site, and one H atom has moved 1.4 Å away from the defect's site. At a charge of 0, with one unpaired electron and 82% of the atoms' spin on one H and one Br, it has 1 H at 2.21 Å and 2 Rb at 3.12 to 3.16 Å, where O had 1 H at 0.97 Å and 2 Rb at 2.91 Å, and lies 0.3 Å off the site, and one H atom has moved 1.6 Å away from the defect's site. At a charge of −1, it has 1 H at 3.06 Å and 6 Rb at 3.07 to 3.91 Å, where O had 1 H at 0.97 Å and 5 Rb at 2.68 to 2.91 Å, and lies 0.6 Å off the site, and one H atom has moved 2.1 Å away from the defect's site.", "These energies put the crystal 9 meV per atom above its competing phases of other formulas, which is within the functional's error, so it is taken as level with them, which narrows the chemical potentials' range or fixes them.", "At a charge of 0 the defect can capture a hole from the valence-band top, which frees 3.25 eV. The atoms then rearrange, by 7.7 amu^½ Å in mass-weighted distance, and give 3.06 eV to phonons, so the emission peaks at 0.19 eV. Of that relaxation, 0.25 eV is the correction for the cell's size, mostly for the ions' polarisation beyond it. The motion and its forces are only those within the cell. An atom moves by 1.5 Å or more, so that distance is too long if a like site lies nearer. By the forces that set off that motion, the phonons' mean energy is 51 meV, and so the Huang–Rhys factor is 60. That makes the band 0.93 eV wide at half its height in the cold, and 1.07 eV at 300 K. The two states' parabolas cross 0.00 eV up, which is the classical barrier to capture without light. Any error in HSE06's gap passes into these energies. One pair of parabolas doesn't describe so long a move, so the phonons' energy, the Huang–Rhys factor and the barrier can't be trusted. By these energies so much of what the capture frees goes to phonons that it would hardly give light, so its peak and width are only for information. The hole is taken from its band's edge, though by this method it first traps itself in this crystal, by 0.91 eV, which would lower the zero-phonon line by as much. In our tests in GaN, this method's emission peaks were 0.15 to 0.9 eV too low.", "Br₂, H₂ and O₂ are taken as no richer than at 1000 K and 1 bar, and all else is at 0 K. The supercell's shape and volume were held, and the strain around this Br reaches its images, so the formation energies may be too high or too low.", "Only the nearest neighbours are listed, so longer bonds may be left out. HSE06 often makes so wide a gap too narrow, by a few tenths of an eV or, in the widest, by over 2 eV, so levels may lie further from one edge or both than is given, and one just inside the true gap may be missed. The edges' error also passes into the formation energies of charged states, and of those with a shallow or localised carrier."], "on_the_method": {"known_error": "This sort of defect wasn't checked systematically, but donors' levels deeper than 0.1 eV were 0.4 eV from measured ones on average, and anion vacancies' 0.6 eV; formation energies were 0.5 eV off for Schottky and Frenkel pairs, nearly all in halides, and a like calculation of neutral oxygen vacancies was 0.8 eV off."}}, "run_times": {"this_property": ["Our DFT code, r²SCAN single point, 2 runs (10 atoms): 7 s (36 k-points) and 13 s (144 k-points) on 4 vCPUs (AMD EPYC).", "Our DFT code, r²SCAN single point with band energies (10 atoms, 36 k-points, bands at 96 k-points): 9 s on 16 vCPUs (AMD EPYC).", "Our DFT code, r²SCAN single point with band energies (10 atoms, 36 k-points, bands at 37 k-points): 7 s on 4 vCPUs (AMD EPYC).", "Our DFT code, HSE06 single point with band energies (10 atoms, 30 k-points, bands at 3 k-points): 73 s on 16 vCPUs (Intel Xeon).", "Our DFT code, r²SCAN single point with band energies (10 atoms, 80 k-points, bands at 4 k-points): 9 s on 4 vCPUs (Intel Xeon).", "Our DFT code, r²SCAN DFPT Γ-point phonons, permittivity and Born charges with their ground state (10 atoms, 36 k-points, further k-points of its own for the field's response): 23 s on 16 vCPUs (Intel Xeon).", "pydefect, finite-size charge corrections, 12 runs: 2 to 3 s each on 4 vCPUs (AMD EPYC), summing to 31 s.", "Its runs, timed or not, include those on the perfect crystal, and any on an element, but not those behind its hull of competing phases."]}}